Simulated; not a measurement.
{"formula": "LaYZn2As2O2", "space_group": "P4mm", "property": "point defect", "of": {"defect": "La vacancy"}, "method": {"name": "r²SCAN supercell at one k-point, searched from several starting structures in PBEsol, corrected for its size, and set against HSE06's band edges", "program": "VASP 6.6.1, with our DFT code for the band edges and the permittivity, and pydefect 0.10.1 for the correction"}, "notes": ["Charges from +1 to −3 were calculated, in a supercell of 64 atoms whose images lie 11.4 Å apart. There, at one mean-value k-point, away from Γ, VASP relaxed 25 defect structures with PBEsol, and then, with r²SCAN, the best at each charge that the defect held. A relaxation stops, often at its first step in the second functional, once it is predicted to gain under 4 meV more in the first or 8 meV in the second, and that gain is counted. One that runs out of steps may have up to 50 meV left. The size correction (after Kumagai and Oba) uses a static permittivity of 19 to 28 by axis.", "At a charge of −1 or above, the vacancy's holes can bond the anions around it in many ways. So further starting structures brought those anions together, or moved one towards the empty site. The most promising new structures, if any, were also relaxed in r²SCAN, and count where it finds them clearly lower. A still lower one isn't ruled out.", "O₂ is taken as no richer than at 1000 K and 1 bar, and all else is at 0 K.", "The remaining notes are on the crystal's structure and ground state.", "The gap in r²SCAN is typically 20 to 30% too narrow, by our tests."], "caution": "Some of these results are doubtful; see the notes after them.", "values": {"host_band_gap_eV": 1.57, "stable_charges": [1, -3], "further_charges_may_be_stable": true, "transition_levels": [{"charges": "+1/-3", "above_valence_band_eV": 0.19, "below_conduction_band_eV": 1.38}], "formation_energy_with_fermi_level_at_valence_band_top_eV": {"+1": 4.13, "-3": 4.91}, "formation_energy_with_fermi_level_in_mid_gap_eV": 2.55, "growth_for_these_energies": {"favours_the_defect": "most", "chemical_potentials_from_elements_at_0_K_eV": {"La": -3.94}, "in_equilibrium_with": ["the phases into which the crystal would decompose, in its place", "solid LaZnAsO from the Materials Project", "solid YZnAsO from the Materials Project", "solid Zn₃As₂ from the Materials Project", "solid ZnAs₂ from the Materials Project", "solid Y₂O₃ from the Materials Project"]}, "opposite_growth": {"chemical_potentials_from_elements_at_0_K_eV": {"La": -3.15}, "in_equilibrium_with": ["the phases into which the crystal would decompose, in its place", "solid LaZnAsO from the Materials Project", "solid YZnAsO from the Materials Project", "solid Y₂O₃ from the Materials Project", "solid YAs from the Materials Project", "solid LaZn₁₃ from the Materials Project"], "adds_to_formation_energy_eV": 0.8}}, "structure": {"cell": {"a": 4.014, "c": 9.005}, "sites": [["La", "1a", 0, 0, 0], ["Y", "1b", 0.5, 0.5, 0.2555], ["Zn", "2c", 0.5, 0, 0.6294], ["As", "1a", 0, 0, 0.456], ["As", "1b", 0.5, 0.5, 0.8042], ["O", "2c", 0.5, 0, 0.1415]], "relaxed_in": "r²SCAN", "starting_structure": "a calculated one from the Open Quantum Materials Database"}, "ground_state": {"method": "r²SCAN", "program": "our DFT code", "energy_above_hull_meV_per_atom": 10, "magnetic_order": "none"}, "notes_on_the_results": {"notes": ["Aligned by the mean electrostatic potential, HSE06's valence-band top lies 0.22 eV below r²SCAN's, and its conduction-band bottom 0.21 eV above r²SCAN's, whose gap is 1.14 eV with the supercell's settings. Unless it is said below, a deep level stays put while those edges move, so its depth changes by that edge's shift.", "The level (+1/−3) takes more than one electron at once (negative U), and there the charge 0 lies 0.38 eV higher by a hydrogen-like estimate, −1 lies 0.20 eV higher by a hydrogen-like estimate and −2 lies 0.06 eV higher by a hydrogen-like estimate.", "At a charge of −3, its 4 nearest O (at first 2.38 Å away) move about 0.2 Å outwards. At a charge of +1, one As atom nearby moves 3.7 Å, into the empty site, and then has 4 O at 1.96 to 2.00 Å.", "These energies put the crystal 10 meV per atom above its competing phases of other formulas, which is within the functional's error, so it is taken as level with them, which narrows the chemical potentials' range or fixes them.", "The size correction reaches 1.8 eV, so the energy at a charge of −3 is less sure. No charge more positive than +1 was calculated, though one was stable low in the gap for most such vacancies that we took further, so a level may be missing. At a charge of +1 it has in effect become As on La's site beside a vacancy of As. No barrier to that change was calculated, so a plain vacancy may persist, with other levels. Only the nearest neighbours are listed, so longer bonds may be left out."], "on_the_method": {"known_error": "This sort of defect wasn't checked systematically, but donors' levels deeper than 0.1 eV were 0.4 eV from measured ones on average, and anion vacancies' 0.6 eV; formation energies were 0.5 eV off for Schottky and Frenkel pairs, nearly all in halides, and a like calculation of neutral oxygen vacancies was 0.8 eV off."}}, "run_times": {"this_property": ["Our DFT code, r²SCAN single point (8 atoms, 64 k-points): 22 s on 4 vCPUs (Intel Xeon).", "Our DFT code, HSE06 single point with band energies (8 atoms, 147 k-points, bands at 1 k-point): 1.8 min on 16 vCPUs (Intel Xeon).", "Our DFT code, r²SCAN single point with band energies (8 atoms, 128 k-points, bands at 4 k-points): 14 s on 4 vCPUs (Intel Xeon).", "Our DFT code, r²SCAN DFPT Γ-point phonons, permittivity and Born charges with their ground state (8 atoms, 144 k-points, 486-point k-mesh for the density and further k-points of its own for the field's response): 90 s on 16 vCPUs (Intel Xeon).", "pydefect, finite-size charge corrections, 28 runs: 1 to 3 s each on 4 vCPUs, summing to 45 s.", "Its runs, timed or not, include those on the perfect crystal, and any on an element, but not those behind its hull of competing phases."]}}